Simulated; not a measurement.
{"formula": "Zr2Si", "space_group": "P-62m", "property": "plasma frequency and Fermi velocity", "method": {"name": "r²SCAN", "program": "The DFT code and BoltzTraP2 26.3.1", "known_error": "In our tests on 28 metals, its plasma frequencies missed the measured ones by 13% in the median and were mostly too high, most of all in the magnets Fe and FeSn, at 1.7 and 2.6 times the measured."}, "notes": ["BoltzTraP2 interpolated the bands from 273 irreducible k-points. The sums over the Fermi surface are at 300 K, without spin–orbit coupling. The plasma frequency is Drude's, unscreened. All electrons are taken to have one mean free path λ, which isn't calculated. Correlations that make electrons heavier are left out."], "values": {"plasma_frequency_eV": 2.72, "rms_fermi_velocity_1e5_m_per_s": 3.26, "resistivity_times_mean_free_path_1e-16_ohm_m2": 23.5, "lowest_plasma_frequency_eV": 1.77, "highest_plasma_frequency_eV": 3.99, "resistivity_times_mean_free_path_along_best_axis_1e-16_ohm_m2": 11.1, "resistivity_times_mean_free_path_along_worst_axis_1e-16_ohm_m2": 53.3}, "structure": {"cell": {"a": 7.379, "c": 3.785}, "sites": [["Zr", "3f", 0.4051, 0, 0], ["Zr", "3g", 0.7441, 0, 0.5], ["Si", "1a", 0, 0, 0], ["Si", "2d", "1/3", "2/3", 0.5]], "relaxed_in": "r²SCAN", "starting_structure": "a calculated one from the Alexandria database"}, "ground_state": {"method": "r²SCAN", "program": "dft", "energy_above_hull_meV_per_atom": 56, "magnetic_order": "none"}, "notes_on_the_results": {"notes": ["The plasma frequency is 1.77 eV in the ab plane and 3.99 along c, with a root mean square of 2.72. On their own k-mesh, these sums have 0.53 states per eV and atom at the Fermi level.", "The resistivity times λ is 53.3 × 10⁻¹⁶ Ω m² in the ab plane and 11.1 along c, with a harmonic mean of 23.5.", "The remaining notes are on the crystal's structure and ground state.", "The crystal lies 56 meV per atom above another structure of this formula, a measured one (COD 2310931) in space group I4/mcm."]}, "run_times": {"this_property": ["r²SCAN single point with band energies, 2 runs (9 atoms, 297 k-points): 22 s (bands at 56 k-points) and 25 s (bands at 108 k-points) on 4 vCPUs (AMD EPYC).", "r²SCAN single point with band energies, 3 runs (9 atoms, 297 k-points): from 16 s (bands at 273 k-points) to 19 s (bands at 320 k-points) on 16 vCPUs (AMD EPYC), summing to 52 s.", "BoltzTraP2, band interpolation and Boltzmann transport, 3 runs (9 atoms, 5 bands): from 4 s (273 irreducible k-points) to 5 s (108 irreducible k-points) on 4 vCPUs (AMD EPYC), summing to 14 s.", "Together these used 18 vCPU-minutes."]}}